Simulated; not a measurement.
{"step": "N2H4* + F* → NH2NH* + HF*", "face": "TiN(100)", "about": "Part of a network of reactions for the thermal atomic layer deposition of TiN on itself. The slab was cut from the crystal at rev-vdW-DF2's lattice (a = 4.230 Å), and is 6.4 Å thick, with its lowest 50% of atoms held and N and Ti outermost. In rev-vdW-DF2 it had the lowest surface energy of 6 endings with the film's own formula, of 6 low-index faces that aren't polar, each in its smallest cell. In rev-vdW-DF2's tests of this slab with Cl, CO and an adatom, a finer k-mesh than the energies' moved an energy of adsorption by up to 0.03 eV (1.4%), a wider cell (where the site was the same) by 0.010 eV (0.5%), and more held layers by 0.12 eV (6.2%), where the percentages are of those energies' mean size. Its low work function can bring the program's warning of density in the vacuum, but 7.5 Å more vacuum moved the energies of NH₃, NH₂ and Br by under 0.001 eV (0.1% of their binding). Vibrations are taken on a rigid slab, so by the reduced mass the stretch of a bond to one of its N, other than H's, can be a quarter or more too low.", "method": "Plane-wave PAW DFT in our DFT code. rev-vdW-DF2 made the structures and vibrations, from starts that learned potentials proposed, and r²SCAN+rVV10, optB88-vdW and RPBE are single points on those structures. optB88-vdW is close kin to rev-vdW-DF2, so their agreement shows little, and RPBE has no dispersion, so it binds large fragments too weakly. A star marks what is adsorbed. Each fragment is alone in its cell on a clean face, where a film that grows is crowded and rough. Energies are electronic, with no zero-point energy unless they say so. The slab is Ti48N48, with its lowest 48 atoms held, in a cell of 1.07 nm² by 22.5 Å, with a dipole correction. Its k-mesh is 2×2 shifted for structures and 3×3 for energies, which are extrapolated from a Gaussian smearing of 0.2 eV. Each energy had a search for lower electronic states. rev-vdW-DF2's also tested for a magnet, and the other methods have spin only where it found one. Wavenumbers are with the slab held still, so by the reduced mass the stretch of a bond to one of its atoms is too low, by up to about half where that atom is much the lighter. Reactants and products are each at their lowest found, and apart, from runs that aren't among those timed here. Atoms count as bonded within 1.22 times the sum of their covalent radii plus 0.1 Å, and hollows of different stacking aren't told apart.", "search": "The learned potential PET-MAD began 18 scans and 40 guesses with the bonds half made, and refined the lowest, which it also tried at 24 other places. Another learned potential climbed from 32 copies of the lowest tops. DFT tried 3 of the lowest paths, and a lower one may exist. Moves between sites and conformers are taken to be faster than the step. One calculator jumped between all these structures, which is the likely cause of any warning on its trajectory's energy.", "known_errors": ["Against 15 barriers of small molecules on Ru, Rh, Ir and NiAl, derived from measurements (three are those of functionals that match molecular beams, one of them RPBE), the mean absolute error was 0.41 eV (46% of the mean size) in rev-vdW-DF2, 0.50 (55%) in r²SCAN+rVV10, 0.35 (39%) in optB88-vdW and 0.16 (18%) in RPBE. On average rev-vdW-DF2 put the 7 from the gas 0.56 eV (77%) too low, the 5 splittings on the surface 0.29 eV (31%) too low and the 3 recombinations 0.28 eV (22%) too high. In rev-vdW-DF2, 29 differences between them of over 0.2 eV (0.87 on average) were 58% off, and 86% had the right sign. So rev-vdW-DF2 missed our pass mark (0.2 eV and 25%, with differences under 50% off and 85% right in sign). RPBE met it. Trends between faces are barely tested. No measured case had a halogen, a precursor or a large ligand, or was on Mo or a silicide.", "A random 162 steps were searched again on PET-MAD alone, about three times as hard and from another seed. In rev-vdW-DF2 its top was over 0.1 eV lower (about 14% of a typical barrier) in 24, and that much higher in 11. Only 10 of the lower ones were converged saddles that lead to the products, and those were at most 0.5 eV lower.", "As a test of the program alone, VASP made r²SCAN+rVV10 single points on the same structures for 1099 steps of smaller fragments without spin. Its barriers differed from our DFT code's by a mean 0.004 eV (0.6% of their mean size), and by at most 0.03."], "outcome": "On the lowest proposed path DFT couldn't converge this step's saddle, so the barrier is only an estimate, which may be too high or too low. The top is no stationary point: DFT relaxed it with its reacting coordinates held where PET-MAD's path was highest, and with springs on any other bond within the adsorbate that was about to part. ", "in_rev-vdW-DF2": {"apart": {"N2H4*": "N to 1 Ti (×2)", "F*": "F to 1 Ti", "NH2NH*": "N to 1 Ti (×2)"}, "at_the_top": {"bonds_to_the_slab_Å": {"N1–Ti(s)": [2.36], "N4–Ti(s)": [2.03], "F7–Ti(s)": [2.38]}, "own_bonds_Å": {"N1–H2": 1.03, "N1–H3": 1.03, "N1–N4": 1.45, "N4–H6": 1.02, "H5–F7": 0.97}, "bader_charge_e": -0.61, "bader_charges_e": {"N1": -0.71, "H2": 0.34, "H3": 0.34, "N4": -0.8, "H5": 0.68, "H6": 0.32, "F7": -0.76}, "work_function_eV": {"clean": 3.17, "with_it": 2.98}, "d_band_centre_of_the_bonded_atoms_when_clean_eV": 0.79, "largest_move_of_a_slab_atom_Å": 0.22, "wavenumbers_cm-1": "222i 106 136 145 169 211 245 330 371 492 520 798 898 1085 1190 1331 1560 3115 3240 3310 3362"}}, "notes": ["HF* has no energy, as it relaxed to F* + H*."], "doubts": ["Some of these results are doubtful; see the notes after them."], "notes_on_the_results": {"doubts": ["No minimum was found for HF on this face, so the barrier leaves out the products. With HF as a gas they lie 1.77 eV above the reactants in rev-vdW-DF2, and 0.55 eV above this top, so freeing it takes at least that much more."]}, "run_times": ["a search for a fragment's poses with the learned potential PET-MAD (102 atoms): 318 s on 16 vCPUs (Intel Xeon).", "a search for a step's saddles with the learned potential PET-MAD (103 atoms): 1,735 s on 16 vCPUs (AMD EPYC).", "rev-vdW-DF2 search for a saddle and its ends in our DFT code, with the learned potential PET-MAD choosing the steps (103 atoms): 1,675 s on 16 vCPUs (AMD EPYC).", "rev-vdW-DF2 relaxation of a slab in our DFT code (96 atoms): 72 s on 16 vCPUs (Intel Xeon).", "rev-vdW-DF2 single point on a slab in our DFT code, with a search for lower electronic states, 3 runs (96 to 103 atoms): 50 to 545 s each on 16 vCPUs (AMD EPYC, Intel Xeon).", "r²SCAN+rVV10 single point on a slab in our DFT code, with a search for lower electronic states, 2 runs (96 to 103 atoms): 131 to 320 s each on 16 vCPUs (AMD EPYC, Intel Xeon).", "optB88-vdW single point on a slab in our DFT code, with a search for lower electronic states, 2 runs (96 to 103 atoms): 78 to 105 s each on 16 vCPUs (Intel Xeon).", "RPBE single point on a slab in our DFT code, with a search for lower electronic states, 2 runs (96 to 103 atoms): 47 to 89 s each on 16 vCPUs (Intel Xeon).", "searches for saddles and their ends with a learned potential, and not DFT (103 atoms): 32 s on one shared H100.", "rev-vdW-DF2 force constants of an adsorbate by finite differences in our DFT code, 2 runs (103 atoms): 382 to 474 s each on 16 vCPUs (AMD EPYC, Intel Xeon)."]}